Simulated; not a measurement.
{"formula": "C6H5O3PSn", "space_group": "Cc", "property": "Seebeck coefficient against doping and temperature", "of": {"carriers": "electrons"}, "method": {"name": "Boltzmann equation at a constant relaxation time, on r²SCAN's bands with spin–orbit coupling and without rVV10", "program": "The DFT code and BoltzTraP2 26.3.1", "known_error": "In our only tests with gaps over 1 eV in r²SCAN, on three oxides and TiCoSb, whose gaps reach 2.2 eV, it fell short of all 14 measured coefficients, typically by a third. Our checks add no k-points between the lines that a note describes, so a value can occasionally be off by several times what they show, above all where many bands cross near an edge, as in a supercell."}, "notes": ["Each mass is that of one parabolic band with as many electrons and the same conductivity or Seebeck coefficient.", "The values without an axis are for grains of all orientations side by side. In so low a symmetry the axes are the conductivity's principal ones, which are found anew at each doping and temperature.", "While one sign of carrier conducts, the coefficient depends on how the relaxation time changes with energy, and not on its length. The second set of values has scattering in proportion to the density of states, which in doped crystals missed measurements by more, nearly always falling short, and sometimes had the wrong sign.", "The highest power factor is sought among the dopings of 10¹⁷ to 10²¹ per cm³ that give the coefficient the carriers' own sign, and leave the Fermi level within 0.5 eV of the gap.", "Doping only moves the Fermi level in the static crystal's bands, which is crude at 10²¹ per cm³. Phonon drag and polarons are left out, and whether the crystal can be so doped or so heated isn't calculated.", "The remaining notes are on the crystal's structure and ground state.", "The gap in r²SCAN+rVV10 is typically 20 to 30% too narrow, by our tests."], "caution": "The crystal's structure or ground state is in some doubt; see the notes after the results.", "structure": {"cell": {"a": 4.873, "b": 23.131, "c": 6.821, "beta": 107.19}, "sites": [["Sn", "4a", 0, 0.0594, 0], ["H", "4a", -0.1525, 0.2487, 0.6152], ["H", "4a", 0.1969, 0.4138, 0.8509], ["H", "4a", 0.163, 0.3329, 0.6089], ["H", "4a", 0.1314, 0.1757, 0.6238], ["H", "4a", 0.0923, 0.2568, 0.3762], ["C", "4a", -0.1275, 0.2833, 0.7262], ["C", "4a", 0.065, 0.3763, 0.8572], ["C", "4a", 0.0456, 0.3307, 0.721], ["C", "4a", 0.2475, 0.1745, 0.5107], ["C", "4a", 0.2268, 0.2196, 0.3731], ["C", "4a", 0.4119, 0.1257, 0.5011], ["P", "4a", 0.3857, 0.0628, 0.6486], ["O", "4a", 0.1711, 0.0235, 0.497], ["O", "4a", 0.1808, 0.4669, 0.2241], ["O", "4a", 0.2795, 0.084, 0.8256]], "relaxed_in": "r²SCAN+rVV10", "starting_structure": "a measured one from the Crystallography Open Database"}, "values": {"net_doping_per_cm3": [1e+18, 1e+19, 1e+20, 1e+21], "seebeck_coefficient_microvolt_per_K": {"300 K": [-680, -482, -287, -111], "600 K": [-747, -548, -350, -153], "900 K": [-771, -573, -374, -173]}, "seebeck_coefficient_with_scattering_by_density_of_states_microvolt_per_K": {"300 K": [-614, -416, -226, -73], "600 K": [-706, -508, -311, -126], "900 K": [-749, -551, -353, -159]}, "seebeck_coefficient_by_axis_microvolt_per_K": {"best conducting": {"300 K": [-671, -473, -278, -110], "600 K": [-746, -548, -350, -155], "900 K": [-773, -575, -376, -176]}, "second": {"300 K": [-682, -484, -287, -99], "600 K": [-741, -542, -344, -147], "900 K": [-767, -569, -370, -170]}, "third": {"300 K": [-711, -513, -322, -140], "600 K": [-765, -566, -367, -162], "900 K": [-776, -578, -378, -172]}}, "conductivity_over_relaxation_time_1e18_per_ohm_m_s": {"300 K": [0.011, 0.11, 1.1, 9.6], "600 K": [0.0086, 0.086, 0.85, 7.6], "900 K": [0.0067, 0.067, 0.66, 6.0]}, "conductivity_over_relaxation_time_by_axis_1e18_per_ohm_m_s": {"best conducting": {"300 K": [0.016, 0.16, 1.5, 13], "600 K": [0.012, 0.12, 1.2, 11], "900 K": [0.0095, 0.095, 0.94, 8.5]}, "second": {"300 K": [0.013, 0.13, 1.3, 11], "600 K": [0.0098, 0.098, 0.97, 8.4], "900 K": [0.0075, 0.075, 0.74, 6.5]}, "third": {"300 K": [0.0038, 0.038, 0.38, 4.5], "600 K": [0.0038, 0.038, 0.38, 3.7], "900 K": [0.0031, 0.031, 0.31, 2.9]}}, "fermi_level_above_the_conduction_band_bottom_eV": {"300 K": [-0.13, -0.08, -0.01, 0.08], "600 K": [-0.33, -0.21, -0.09, 0.05], "900 K": [-0.55, -0.37, -0.19, 0.0]}, "conductivity_mass_in_electron_masses": {"300 K": [2.6, 2.6, 2.6, 2.9], "600 K": [3.3, 3.3, 3.3, 3.7], "900 K": [4.2, 4.2, 4.3, 4.7]}, "seebeck_mass_in_electron_masses": {"300 K": [4.2, 4.2, 4.3, 4.1], "600 K": [3.6, 3.6, 3.5, 3.1], "900 K": [2.9, 2.9, 2.8, 2.5]}, "highest_power_factor_over_relaxation_time_1e10_W_per_m_K2_s": {"300 K": 13, "600 K": 19, "900 K": 18}, "doping_at_that_power_factor_per_cm3": {"300 K": 5e+20, "600 K": 7e+20, "900 K": 8e+20}, "seebeck_coefficient_at_that_power_factor_microvolt_per_K": {"300 K": -157, "600 K": -186, "900 K": -194}, "gap_of_these_bands_eV": 3.84}, "ground_state": {"method": "r²SCAN+rVV10", "program": "dft", "energy_above_hull_meV_per_atom": 118, "magnetic_order": "none"}, "notes_on_the_results": {"notes": ["The bands have a gap of 3.84 eV, against a gap of 3.85 eV without spin–orbit coupling.", "Within 0.3 eV of their bottom, the conduction bands have minima at the zone-boundary point k = (0, 0, 0.5) (one valley, shared by 2 bands), at a point near k = (0.39, 0.01, 0.2) (2 valleys, 0.06 eV higher) and at a point near k = (0.42, 0.99, 0.12) (2 valleys, 0.21 eV higher). Here k is in the reciprocal axes of the conventional cell. Valleys with a barrier of under 15 meV between them count as one. Where two bands cross, the interpolation can make the crossing look like a valley.", "The sums count the calculated bands' states within 1.2 eV of the band edges, with BoltzTraP2's limit on the Fermi function's argument (fd._FD_XMAX) set to 60. For the second set, our script finds the mean squared velocity at each energy in bins of 0.005 meV, on up to eight randomly shifted k-meshes.", "BoltzTraP2 interpolated the bands from 685 k-points that symmetry leaves distinct, and misses further points near the edges by about 1 meV. The crystal's lattice planes lie up to 11.6 Å apart, so each k-point near a band edge was put on a line of 16 across the zone, at right angles to those planes. As a check, the sums were repeated with lines of half as many, and with a Fourier series that is smoother from one line to the next, each time with other random shifts. That changes the given tables of Seebeck coefficients and conductivities by 2% or less, with a coefficient's size taken as at least 86 μV/K and at most 500.", "The remaining notes are on the crystal's structure and ground state.", "The crystal's relaxation moved far from the starting structure.", "Its volume ends 7% smaller and its cell's b ends 6% shorter than in the measured structure from which it began. The calculation leaves out thermal and zero-point expansion."]}, "run_times": {"this_property": ["r²SCAN single point (32 atoms, 30 k-points): 25 s on 4 vCPUs (AMD EPYC).", "r²SCAN single point (32 atoms, 120 k-points): 24 s on 16 vCPUs (AMD EPYC).", "r²SCAN single point with band energies, 3 runs (32 atoms, 30 k-points): from 14 s (bands at 10 k-points) to 35 s (bands at 88 k-points) on 16 vCPUs (AMD EPYC), summing to 64 s.", "r²SCAN+SOC single point with band energies, 3 runs (32 atoms, 30 k-points): from 33 s (bands at 17 k-points) to 1.7 min (bands at 134 k-points) on 16 vCPUs (AMD EPYC), summing to 3.1 min.", "r²SCAN+SOC single point with band energies, 3 runs (32 atoms, 30 k-points): from 4.1 min (bands at 176 k-points) to 6.0 min (bands at 177 k-points) on 16 vCPUs (Intel Xeon), summing to 15 min.", "BoltzTraP2, band interpolation and Boltzmann transport, 3 runs (32 atoms, 24 bands): from 27 s (379 irreducible k-points) to 35 s (685 irreducible k-points) on 4 vCPUs (AMD EPYC), summing to 94 s.", "BoltzTraP2, band interpolation and search for valleys (32 atoms, 24 bands, 162 irreducible k-points): 3 s on 4 vCPUs (Intel Xeon).", "Together these used 5.2 vCPU-hours."]}}